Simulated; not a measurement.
{"formula": "AsS", "space_group": "C2/m", "property": "relaxed structure and formation energy", "method": {"name": "r²SCAN+rVV10", "program": "dft", "known_error": "On crystals of molecules or chains in our tests, it missed measured formation enthalpies by 0.07 eV per atom and volumes by 3% on average. Its competing phases and elements may have used any of our builds. Put on one zero, their energies agreed within 0.13 meV per atom in nine of ten, but about one magnetic run in fifty ended in another state."}, "notes": ["The hull is built from a list of measured and predicted phases of these elements, in the same method. Most of those were relaxed by a learned potential and then loosely by DFT, which in a few left the potential's cell as it was.", "The formation energy is relative to grey As and orthorhombic S₈."], "caution": "Some of these results are doubtful; see the notes after them.", "structure": {"cell": {"a": 12.888, "b": 3.338, "c": 4.606, "beta": 100.95}, "sites": [["As", "4i", 0.0848, 0, 0.41], ["S", "4i", 0.3467, 0, 0.272]], "relaxed_in": "r²SCAN+rVV10", "before_relaxation": {"source": "a calculated one from the Alexandria database", "space_group": "C2/m", "cell": {"a": 13.332, "b": 3.354, "c": 5.574, "beta": 93.79}, "sites": [["As", "4i", 0.0878, 0, 0.4331], ["S", "4i", 0.362, 0, 0.3022]]}}, "values": {"formation_energy_eV_per_atom": -0.098, "energy_above_hull_meV_per_atom": 65, "cohesive_energy_eV_per_atom": 3.17, "band_gap_eV": 0.39, "gap_is_direct": false, "least_direct_gap_eV": 0.55, "density_g_per_cm3": 3.65, "volume_Å3_per_atom": 24.32, "magnetic_order": "none", "dimensions_of_bonding": 1, "is_polar": false, "nearest_neighbours_Å": {"As–S": 2.28}, "neighbours": {"As": "2 S at 2.28 Å and 1 As at 2.48 Å", "S": "2 As at 2.28 Å (94° apart)"}, "lowest_mixture_of_other_formulas": [{"formula": "As8S9", "space_group": "P2/c", "share_of_atoms": 0.944, "formation_energy_eV_per_atom": -0.16, "structure_is_from": "the Materials Project"}, {"formula": "As", "share_of_atoms": 0.056}], "energy_above_that_mixture_meV_per_atom": 53}, "measured": ["Measured on AsS (realgar, P21/c): band gap 2.5 eV.", "Measured on As4S4 (P21/c): density 3.5 g/cm³.", "Measured on AsS (realgar, P21/c): density 3.56 g/cm³ (298 K).", "Measured on AsS (realgar, P21/c): density 3.48 g/cm³ (specific gravity).", "Measured on AsS (β, realgar): formation enthalpy -31 kJ/mol (298.15 K).", "Measured on AsS (realgar (β)): formation enthalpy -30.9 kJ/mol (298 K).", "Measured on AsS (realgar (α), P21/c): formation enthalpy -31.3 kJ/mol, or -0.162 eV/atom (298 K).", "Measured on As4S4 (realgar, P21/c): optical gap 2.4 eV (photoconductivity).", "Measured on AsS (P21/c): volume 24.99 Å³/atom (293 K, diffraction).", "Measured on AsS (P21/c): volume 24.97 Å³/atom (293 K, diffraction).", "Measured on AsS (P21/c): volume 24.95 Å³/atom (293 K, diffraction)."], "notes_on_the_results": {"notes": ["DFT reaches this structure both by itself and after a learned potential has taken the relaxation's first steps. No distortion of lower symmetry was looked for, except any that an order of spins or orbitals brings, so the crystal may be unstable against one.", "With a gap as narrow as this crystal's, r²SCAN+rVV10 can put the wrong valley lowest, as it does in Ge.", "The strongest bonds, judged by their lengths, form chains, and the shortest contact between those is As–S at 3.55 Å.", "The crystal lies 65 meV per atom above another structure of this formula, a measured one (COD 4102905) in space group P2_1/c, made of separate As₄S₄ molecules. That structure has a formation energy of −0.163 eV per atom and 25.0 Å³ per atom, and is listed with 32 atoms in its primitive cell. On its own mesh of k-points, that structure's gap is 1.8 eV in r²SCAN+rVV10.", "No moments survive from a start with parallel spins.", "The band gap is indirect, from a point near k = (0, 0.07, 0.5) to a point near k = (0.69, 0, 0.28). The least direct gap lies at the zone-boundary point k = (0, 0, 0.5). Here k is in the reciprocal axes of the conventional cell.", "In r²SCAN+rVV10, a gap as narrow as this crystal's is often half the real one, or less."]}, "run_times": {"relaxation_and_ground_state": ["The learned potential PET-MAD, first guess at the structure, which DFT may not use (4 atoms): 14 s on 4 vCPUs (AMD EPYC).", "r²SCAN+rVV10 single point, 2 runs (4 atoms, spin-polarised): 8 s (100 k-points) and 8 s (80 k-points) on 4 vCPUs (AMD EPYC).", "r²SCAN+rVV10 relaxation, 3 runs (4 atoms): from 11 s (120 k-points, 7 steps) to 20 s (200 k-points, 10 steps) on 4 vCPUs (AMD EPYC), summing to 43 s.", "r²SCAN+rVV10 relaxation (4 atoms, 392 k-points, 7 steps): 9 s on 16 vCPUs (AMD EPYC).", "r²SCAN+rVV10 single point with band energies (4 atoms, 240 k-points, bands at 355 k-points): 6 s on 16 vCPUs (AMD EPYC).", "r²SCAN+rVV10 single point with band energies, 2 runs (4 atoms, 240 k-points): 7 s (bands at 25 k-points) and 7 s (bands at 26 k-points) on 4 vCPUs (AMD EPYC).", "Together these used 9.8 vCPU-minutes."]}}